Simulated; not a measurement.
{"formula": "V2Cu3Sb4", "space_group": "P6_3/mmc", "property": "phonon spectrum", "method": {"name": "harmonic phonons by finite displacements in r²SCAN", "program": "The DFT code for the forces and phonopy 4.13 for the interpolation, with our own scripts for the force constants and sums", "known_error": "In our tests on crystals that r²SCAN makes magnetic metals, the highest optical frequency at Γ, without any longitudinal shift, was typically 4% from the measured one and at worst 19% (12 crystals), but it gave a stable ferromagnet (hcp Co) a large imaginary mode in two programs."}, "notes": ["The force constants are from frozen waves at 4 distinct wavevectors, on a superlattice that is at least 10 Å across.", "Its magnetic state has less symmetry than its space group, as has any distortion that comes with it, which can split modes, and where it makes two kinds of one named point, the softer is listed.", "The electrons are smeared by 0.15 eV, which weakens any anomaly that comes from the Fermi surface.", "The sums over the modes are given whether or not the crystal survives to each temperature, and leave out anharmonicity, thermal expansion, the electrons' part and the spins' part.", "The k-points can move a metal's low modes far: in our tests a denser mesh raised one by half in one metal, and made a large imaginary one real in another.", "The spectrum is that of this magnetic state, and weak moments that the real metal lacks could hide an instability.", "An instability that the Fermi surface causes between the calculated wavevectors could be missed, as could a weak one to a uniform strain.", "The Debye temperature is that of a Debye spectrum with the same mean frequency, and can lie far from the usual one, which rests on the sound waves.", "The dispersion's lines are in the reciprocal axes of the conventional cell, and run from Γ up to the wave that doubles the primitive cell. A point with * is interpolated, which is least sure for the lowest branches, and can make a real mode imaginary.", "The values leave out spin–orbit coupling.", "The remaining notes are on the crystal's structure and ground state.", "r²SCAN can give a metal moments that are too large, or that the real one lacks, and can choose the wrong order."], "caution": "Some of these results are doubtful; see the notes after them.", "structure": {"cell": {"a": 8.548, "c": 5.295}, "sites": [["V", "2a", 0, 0, 0], ["V", "2c", "1/3", "2/3", 0.25], ["Cu", "6g", 0.5, 0, 0], ["Sb", "2d", "1/3", "2/3", 0.75], ["Sb", "6h", 0.1568, 0.3136, 0.25]], "relaxed_in": "r²SCAN", "starting_structure": "a calculated one from the Materials Project"}, "values": {"has_imaginary_modes": false, "highest_frequency_cm-1": 307, "optical_frequencies_at_gamma_cm-1": [58, 66, 66, 68, 72, 72, 74, 74, 77, 77, 92, 92, 92, 94, 94, 101, 101, 102, 102, 108, 108, 111, 113, 113, 121, 126, 129, 129, 130, 139, 140, 149, 149, 157, 157, 160, 160, 168, 185, 194, 259, 270, 270, 283, 290, 291, 291, 299, 299, 307, 307], "frequencies_at_zone_boundary_cm-1": {"M": [46, 50, 55, 55, 65, 66, 67, 69, 69, 74, 77, 79, 81, 83, 85, 87, 91, 93, 98, 98, 98, 101, 104, 108, 117, 121, 122, 126, 127, 127, 129, 130, 131, 139, 143, 147, 150, 153, 158, 160, 162, 191, 194, 245, 265, 283, 285, 288, 291, 294, 298, 299, 300, 307], "A": [51, 51, 67, 67, 67, 67, 68, 68, 68, 68, 83, 83, 83, 83, 97, 97, 98, 98, 108, 108, 108, 108, 113, 113, 125, 125, 125, 125, 126, 126, 133, 133, 133, 133, 142, 142, 142, 142, 161, 161, 184, 184, 235, 235, 265, 265, 272, 272, 272, 272, 301, 301, 301, 301], "L": [59, 59, 62, 62, 64, 64, 67, 67, 73, 73, 89, 89, 89, 89, 94, 94, 101, 101, 105, 105, 110, 110, 110, 110, 124, 124, 124, 124, 130, 130, 132, 132, 139, 139, 144, 144, 144, 144, 162, 162, 172, 172, 240, 240, 254, 254, 269, 269, 285, 285, 299, 299, 302, 302]}, "dispersion_cm-1": {"(ζ, 0, 0)": {"ζ = 0": [0, 0, 0, 58, 66, 66, 68, 72, 72, 74, 74, 77, 77, 91, 92, 92, 94, 94, 101, 101, 102, 102, 108, 108, 111, 113, 113, 121, 126, 129, 129, 130, 139, 140, 149, 149, 157, 157, 160, 160, 168, 185, 194, 259, 270, 270, 283, 290, 291, 291, 299, 299, 307, 307], "ζ = 1/4*": [27, 30, 51, 59, 64, 66, 68, 70, 70, 72, 74, 78, 80, 84, 89, 89, 92, 96, 100, 100, 101, 103, 105, 109, 111, 117, 118, 122, 126, 128, 129, 130, 136, 137, 147, 148, 154, 154, 157, 161, 175, 183, 193, 253, 267, 276, 283, 289, 291, 293, 299, 299, 304, 307], "ζ = 1/2": [46, 50, 55, 55, 65, 66, 67, 69, 69, 74, 77, 79, 81, 83, 85, 87, 91, 93, 98, 98, 98, 101, 104, 108, 117, 121, 122, 126, 127, 127, 129, 130, 131, 139, 143, 147, 150, 153, 158, 160, 162, 191, 194, 245, 265, 283, 285, 288, 291, 294, 298, 299, 300, 307]}, "(ζ, ζ, 0)": {"ζ = 0": [0, 0, 0, 58, 66, 66, 68, 72, 72, 74, 74, 77, 77, 91, 92, 92, 94, 94, 101, 101, 102, 102, 108, 108, 111, 113, 113, 121, 126, 129, 129, 130, 139, 140, 149, 149, 157, 157, 160, 160, 168, 185, 194, 259, 270, 270, 283, 290, 291, 291, 299, 299, 307, 307], "ζ = 1/3*": [52, 56, 57, 57, 58, 58, 67, 69, 69, 74, 79, 82, 82, 83, 85, 85, 90, 90, 95, 99, 99, 105, 105, 113, 117, 117, 123, 125, 125, 125, 127, 127, 129, 141, 141, 147, 154, 158, 158, 159, 176, 176, 192, 244, 275, 275, 285, 285, 293, 296, 297, 297, 304, 304], "ζ = 1/2": [46, 50, 55, 55, 65, 66, 67, 69, 69, 74, 77, 79, 81, 83, 85, 87, 91, 93, 98, 98, 98, 101, 104, 108, 117, 121, 122, 126, 127, 127, 129, 130, 131, 139, 143, 147, 150, 153, 158, 160, 162, 191, 194, 245, 265, 283, 285, 288, 291, 294, 298, 299, 300, 307]}, "(0, 0, ζ)": {"ζ = 0": [0, 0, 0, 58, 66, 66, 68, 72, 72, 74, 74, 77, 77, 91, 92, 92, 94, 94, 101, 101, 102, 102, 108, 108, 111, 113, 113, 121, 126, 129, 129, 130, 139, 140, 149, 149, 157, 157, 160, 160, 168, 185, 194, 259, 270, 270, 283, 290, 291, 291, 299, 299, 307, 307], "ζ = 1/4*": [37, 37, 55, 56, 67, 67, 67, 78, 78, 82, 82, 82, 82, 85, 86, 87, 87, 92, 92, 99, 105, 105, 107, 117, 117, 123, 123, 123, 125, 131, 131, 139, 139, 146, 146, 146, 149, 149, 151, 151, 172, 182, 226, 261, 268, 269, 269, 269, 283, 283, 300, 300, 305, 305], "ζ = 1/2": [51, 51, 67, 67, 67, 67, 68, 68, 68, 68, 83, 83, 83, 83, 97, 97, 98, 98, 108, 108, 108, 108, 113, 113, 125, 125, 125, 125, 126, 126, 133, 133, 133, 133, 142, 142, 142, 142, 161, 161, 184, 184, 235, 235, 265, 265, 272, 272, 272, 272, 301, 301, 301, 301]}}, "density_of_states": {"bin_width_cm-1": 20, "percent_of_modes": [0, 1, 5, 14, 15, 12, 15, 12, 3, 1, 0, 1, 3, 5, 8, 4]}, "mean_frequency_cm-1": 145, "mean_frequency_by_element_cm-1": {"V": 251, "Cu": 106, "Sb": 121}, "debye_temperature_of_the_mean_frequency_K": 278, "widest_gap_cm-1": 0, "zero_point_energy_meV_per_atom": 27.0, "vibrational_free_energy_meV_per_atom": {"50 K": 26, "100 K": 21, "200 K": -2, "298 K": -36, "600 K": -184, "1000 K": -440}, "vibrational_entropy_J_per_K_mol_atoms": {"50 K": 5.0, "100 K": 14.6, "200 K": 28.6, "298 K": 37.9, "600 K": 54.8, "1000 K": 67.5}, "isochoric_heat_capacity_J_per_K_mol_atoms": {"50 K": 9.8, "100 K": 17.5, "200 K": 22.4, "298 K": 23.7, "600 K": 24.6, "1000 K": 24.8}, "isochoric_specific_heat_at_298_K_J_per_g_K": 0.274, "mean_on_site_force_constant_N_per_m": {"V": 201, "Cu": 47, "Sb": 129}, "rms_displacement_along_one_axis_at_298_K_Å": {"V": 0.068, "Cu": 0.121, "Sb": 0.085}, "rms_displacement_along_one_axis_at_0_K_Å": {"V": 0.039, "Cu": 0.053, "Sb": 0.037}, "rms_displacement_by_axis_at_298_K_Å": {"V": {"c": 0.071, "perpendicular to c": 0.067}, "Cu": {"c": 0.107, "perpendicular to c": 0.127}, "Sb": {"c": 0.087, "perpendicular to c": 0.083}}}, "ground_state": {"method": "r²SCAN", "program": "dft", "energy_above_hull_meV_per_atom": 37, "magnetic_order": "antiferromagnetic"}, "notes_on_the_results": {"notes": ["Those differ slightly, which adds to the error of any difference between the runs, and can by itself fail a check.", "The zone's boundary is listed only where a wave doubles the cell. The softest mode there has 71% of its kinetic energy on Sb, 18% on Cu and 11% on V, and moves the atoms mostly along c. Cu moves furthest.", "The spectrum has no gap wider than 6 cm⁻¹.", "The forces are those of its calculated antiferromagnetic order at 0 K."]}, "run_times": {"this_property": ["r²SCAN single point, 15 runs (18 atoms, 360 k-points, spin-polarised): 89 s to 5.0 min each on 16 vCPUs (AMD EPYC), summing to 57 min.", "r²SCAN single point, 39 runs (36 atoms, 180 k-points, spin-polarised): 83 min to 2.0 h each on 16 vCPUs (AMD EPYC), summing to 64 h.", "phonopy, phonon spectrum and thermal properties from given force constants (18 atoms): 2 s on 4 vCPUs (AMD EPYC).", "phonopy, phonon density of states from given force constants (18 atoms): 1 s on 4 vCPUs (AMD EPYC).", "phonopy, phonon dispersion from given force constants (18 atoms): 1 s on 4 vCPUs (AMD EPYC).", "Together these used 1047 vCPU-hours."]}}